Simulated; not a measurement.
{"step": "Ta(CH3O)N* → TaN* + CH3O*", "face": "ε-TaN(10-11)", "about": "Part of a network of reactions for the thermal atomic layer deposition of TaN on itself. The slab was cut from the crystal at rev-vdW-DF2's lattice (a = 5.210, c = 2.913 Å), and is 9.2 Å thick, with its lowest 58% of atoms held and N outermost. In rev-vdW-DF2 it had the lowest surface energy of 12 endings with the film's own formula, of 4 low-index faces that aren't polar, each in its smallest cell. In rev-vdW-DF2's tests of this slab with Cl, CO and an adatom, a finer k-mesh than the energies' moved an energy of adsorption by up to 0.02 eV (0.7%), a wider cell (where the site was the same) by 0.006 eV (0.3%), and more held layers by 0.03 eV (1.1%), where the percentages are of those energies' mean size. Vibrations are taken on a rigid slab, so by the reduced mass the stretch of a bond to one of its N, other than H's, can be a quarter or more too low. The film is taken to be this form of the crystal, though it may grow in another, or be amorphous.", "method": "Plane-wave PAW DFT in our DFT code. rev-vdW-DF2 made the structures and vibrations, from starts that learned potentials proposed, and r²SCAN+rVV10, optB88-vdW and RPBE are single points on those structures. optB88-vdW is close kin to rev-vdW-DF2, so their agreement shows little, and RPBE has no dispersion, so it binds large fragments too weakly. A star marks what is adsorbed. Each fragment is alone in its cell on a clean face, where a film that grows is crowded and rough. Energies are electronic, with no zero-point energy unless they say so. The slab is Ta48N48, with its lowest 56 atoms held, in a cell of 1.12 nm² by 27.5 Å, with a dipole correction. Its k-mesh is 2×2 shifted for structures and 3×3 shifted for energies, which are extrapolated from a Gaussian smearing of 0.2 eV. Each energy had a search for lower electronic states. rev-vdW-DF2's also tested for a magnet, and the other methods have spin only where it found one. Wavenumbers are with the slab held still, so by the reduced mass the stretch of a bond to one of its atoms is too low, by up to about half where that atom is much the lighter. Reactants and products are each at their lowest found, and apart, from runs that aren't among those timed here. Atoms count as bonded within 1.22 times the sum of their covalent radii plus 0.1 Å, and hollows of different stacking aren't told apart.", "search": "The learned potential PET-MAD began 18 scans and 40 guesses with the bonds half made, and refined the lowest, which it also tried at 24 other places. Another learned potential climbed from 32 copies of the lowest tops. DFT tried 3 of the lowest paths, and a lower one may exist. Moves between sites and conformers are taken to be faster than the step. One calculator jumped between all these structures, which is the likely cause of any warning on its trajectory's energy.", "known_errors": ["Against 15 barriers of small molecules on Ru, Rh, Ir and NiAl, derived from measurements (three are those of functionals that match molecular beams, one of them RPBE), the mean absolute error was 0.41 eV (46% of the mean size) in rev-vdW-DF2, 0.50 (55%) in r²SCAN+rVV10, 0.35 (39%) in optB88-vdW and 0.16 (18%) in RPBE. On average rev-vdW-DF2 put the 7 from the gas 0.56 eV (77%) too low, the 5 splittings on the surface 0.29 eV (31%) too low and the 3 recombinations 0.28 eV (22%) too high. In rev-vdW-DF2, 29 differences between them of over 0.2 eV (0.87 on average) were 58% off, and 86% had the right sign. So rev-vdW-DF2 missed our pass mark (0.2 eV and 25%, with differences under 50% off and 85% right in sign). RPBE met it. Trends between faces are barely tested. No measured case had a halogen, a precursor or a large ligand, or was on Mo or a silicide.", "In all 26 whole reactions that were checked against tabulated enthalpies (of metal halides, carbonyls and RuO₄), all four methods put the way from the gaseous precursor to the film too far uphill, by a mean 1.6 to 1.9 eV a molecule (47% to 57% of the mean size). Their spread doesn't show this error, and how it's shared among the steps is unknown.", "A random 162 steps were searched again on PET-MAD alone, about three times as hard and from another seed. In rev-vdW-DF2 its top was over 0.1 eV lower (about 14% of a typical barrier) in 24, and that much higher in 11. Only 10 of the lower ones were converged saddles that lead to the products, and those were at most 0.5 eV lower.", "As a test of the program alone, VASP made r²SCAN+rVV10 single points on the same structures for 1099 steps of smaller fragments without spin. Its barriers differed from our DFT code's by a mean 0.004 eV (0.6% of their mean size), and by at most 0.03."], "outcome": "The top is a saddle that was converged on DFT's forces, with a negative curvature along its mode. DFT relaxations from its two sides gave the structures before and after it. Those could stop at 0.05 eV/Å, so either may be a shelf and no true minimum.", "top_above_the_reactants_eV": {"rev-vdW-DF2": 1.3, "r²SCAN+rVV10": 1.38, "optB88-vdW": 1.24, "RPBE": 1.4, "range": "0.16 eV, 12% of their mean size (0.14 eV without RPBE)"}, "reaction_energy_eV": {"rev-vdW-DF2": 0.09, "r²SCAN+rVV10": 0.09, "optB88-vdW": 0.01, "RPBE": 0.46, "range": "0.45 eV, 277% of their mean size (0.08 eV without RPBE)", "signs": "too near zero to tell"}, "rates": {"about": "By transition-state theory, at kT/h over the highest in free energy of the top and the two sides, with no tunnelling, diffusion or count of equivalent paths. Where two fragments meet, a constant is per site, and is to be multiplied by both coverages. The adsorbate's atoms vibrate harmonically on a rigid slab, with imaginary modes and those under 50 cm⁻¹ raised to that, which understates the entropy of what is loosely bound.", "°C": [200, 300, 400], "forward": {"rev-vdW-DF2_zero_point_change_to_the_top_eV": -0.01, "rev-vdW-DF2_prefactor_over_the_top_at_300_°C_per_s": "5.8e+11", "log10_rate_constant_per_s": {"rev-vdW-DF2": [-1.9, 0.5, 2.2], "r²SCAN+rVV10": [-2.8, -0.2, 1.5], "optB88-vdW": [-1.3, 1.0, 2.6], "RPBE": [-3.0, -0.4, 1.4], "range": [1.7, 1.4, 1.2], "range_without_RPBE": [1.5, 1.2, 1.1]}}, "backward": {"rev-vdW-DF2_zero_point_change_to_the_top_eV": -0.03, "rev-vdW-DF2_prefactor_over_the_top_at_300_°C_per_s": "1.5e+13", "log10_rate_constant_per_s": {"rev-vdW-DF2": [0.7, 2.9, 4.5], "r²SCAN+rVV10": [-0.2, 2.2, 3.9], "optB88-vdW": [0.4, 2.7, 4.3], "RPBE": [3.5, 5.3, 6.5], "range": [3.7, 3.1, 2.6], "range_without_RPBE": [0.9, 0.7, 0.6]}}}, "in_rev-vdW-DF2": {"apart": {"Ta(CH3O)N*": "Ta to 2 N and 4 Ta; N to 2 Ta", "TaN*": "Ta to 1 N and 4 Ta; N to 2 Ta", "CH3O*": "O to 2 Ta"}, "along_the_path": {"before": {"eV_against_the_top_on_the_structures_mesh": -1.3, "parting_Ta1–O6_Å": 1.89, "bonded": "Ta to 2 N and 4 Ta; N to 2 Ta"}, "top": {"eV_against_the_top_on_the_structures_mesh": 0.0, "parting_Ta1–O6_Å": 2.83, "bonded": "Ta to 2 N and 5 Ta; O to 1 Ta; N to 1 Ta"}, "after": {"eV_against_the_top_on_the_structures_mesh": -0.52, "parting_Ta1–O6_Å": 4.28, "bonded": "Ta to 2 N and 4 Ta; O to 1 Ta; N to 2 Ta"}}, "at_the_top": {"bonds_to_the_slab_Å": {"Ta1–N(s)": [2.05, 2.06], "Ta1–Ta(s)": [2.72, 3.07, 3.08, 3.39, 3.62], "O6–Ta(s)": [2.04], "N7–Ta(s)": [1.98]}, "own_bonds_Å": {"C2–H3": 1.1, "C2–H4": 1.1, "C2–H5": 1.1, "C2–O6": 1.44, "Ta1–N7": 1.89}, "bader_charge_e": -0.26, "bader_charges_e": {"Ta1": 1.74, "C2": 0.47, "H3": 0.01, "H4": 0.02, "H5": 0.0, "O6": -1.17, "N7": -1.34}, "work_function_eV": {"clean": 4.28, "with_it": 3.86}, "d_band_centre_of_the_bonded_atoms_when_clean_eV": 0.92, "largest_move_of_a_slab_atom_Å": 0.24, "wavenumbers_cm-1": "89i 53 97 117 121 167 179 201 223 402 587 689 982 1121 1145 1413 1440 1444 2907 2968 2983", "structure_Å": "Ta1 0.00 0.00 0.95; C2 -2.89 2.01 2.65; H3 -2.24 2.84 2.97; H4 -3.91 2.40 2.51; H5 -2.91 1.24 3.44; O6 -2.39 1.44 1.44; N7 1.71 -0.74 1.24; Ta(s) -1.37 -0.21 -1.39; Ta(s) 0.58 -2.82 -0.83; Ta(s) 0.60 2.40 -0.88; N(s) 0.65 0.36 -0.96; Ta(s) 2.75 -0.25 -0.38; Ta(s) -2.45 2.30 -0.41; N(s) -0.91 -1.68 0.17"}}, "run_times": ["a search for a fragment's poses with the learned potential PET-MAD (103 atoms): 557 s on 16 vCPUs (Intel Xeon).", "a search for a step's saddles with the learned potential PET-MAD (103 atoms): 1,146 s on 16 vCPUs (Intel Xeon).", "rev-vdW-DF2 search for a saddle and its ends in our DFT code, with the learned potential PET-MAD choosing the steps, 2 runs (103 atoms): 1,089 to 1,876 s each on 16 vCPUs (AMD EPYC).", "rev-vdW-DF2 relaxation of a slab in our DFT code (96 atoms): 72 s on 16 vCPUs (AMD EPYC).", "rev-vdW-DF2 single point on a slab in our DFT code, with a search for lower electronic states, 3 runs (96 to 103 atoms): 88 to 752 s each on 16 vCPUs (AMD EPYC, Intel Xeon).", "r²SCAN+rVV10 single point on a slab in our DFT code, with a search for lower electronic states, 2 runs (96 to 103 atoms): 280 to 337 s each on 16 vCPUs (AMD EPYC).", "optB88-vdW single point on a slab in our DFT code, with a search for lower electronic states, 2 runs (96 to 103 atoms): 113 to 127 s each on 16 vCPUs (AMD EPYC, Intel Xeon).", "RPBE single point on a slab in our DFT code, with a search for lower electronic states, 2 runs (96 to 103 atoms): 74 to 103 s each on 16 vCPUs (AMD EPYC, Intel Xeon).", "searches for saddles and their ends with a learned potential, and not DFT (103 atoms): 29 s on one shared H100.", "rev-vdW-DF2 force constants of an adsorbate by finite differences in our DFT code, 2 runs (103 atoms): 621 to 763 s each on 16 vCPUs (AMD EPYC, Intel Xeon)."]}